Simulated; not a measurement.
{"formula": "FeTi2O5", "space_group": "C2/c", "property": "band gap", "method": {"name": "HSE06, without phonons or spin–orbit coupling", "program": "dft", "known_error": "In our tests on 44 magnetic insulators of 3d metals, HSE06 missed the measured gap, mostly an edge of absorption, by 0.7 eV on average, and was usually too wide."}, "notes": ["Whether the gap is direct is judged in the zone of the magnetic cell, which is twice as large as the crystal's primitive cell and folds its bands.", "The remaining notes are on the crystal's structure and ground state.", "r²SCAN+U can choose the wrong magnetic order, or give one to a crystal that really has none."], "values": {"band_gap_eV": 1.95, "gap_type": "indirect", "least_direct_gap_eV": 2.04, "sizes_of_the_largest_moments_within_atomic_spheres_μB": {"Fe": 3.48}}, "structure": {"cell": {"a": 10.064, "b": 5.201, "c": 7.047, "beta": 110.59}, "sites": [["Fe", "4a", 0, 0, 0], ["Ti", "8f", 0.1336, 0.4832, 0.2186], ["O", "4e", 0, 0.2128, 0.25], ["O", "8f", 0.0858, 0.362, 0.9426], ["O", "8f", 0.1972, 0.1808, 0.6664]], "relaxed_in": "r²SCAN+U (U = 2.5 eV on Fe and 1.4 eV on Ti)", "starting_structure": "a calculated one from the Open Quantum Materials Database"}, "ground_state": {"method": "r²SCAN+U", "program": "dft", "energy_above_hull_meV_per_atom": 18, "band_gap_eV": 1.46, "magnetic_order": "antiferromagnetic"}, "notes_on_the_results": {"notes": ["The remaining notes are on the crystal's structure and ground state.", "Another structure of this formula, one from the Materials Project in space group Cmcm, lies 16 meV per atom below the crystal."]}, "run_times": {"this_property": ["HSE06 single point with band energies, 2 runs (32 atoms, 24 k-points, bands at 6 k-points, spin-polarised): 70 to 90 s each on 16 vCPUs (AMD EPYC).", "PBEsol+U single point, 2 runs (32 atoms, 9 k-points, spin-polarised): 10 to 14 s each on 4 vCPUs (AMD EPYC).", "PBEsol+U search for the lowest filling of the orbitals (32 atoms, 9 k-points, spin-polarised, light settings): 83 s on 4 vCPUs (AMD EPYC).", "Together these used 50 vCPU-minutes."]}}